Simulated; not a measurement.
{"formula": "Pd2Zn", "space_group": "P-3m1", "property": "electric field gradients and quadrupole couplings", "method": {"name": "r²SCAN", "program": "our DFT code", "known_error": "In our tests on 74 crystals, 83 quadrupole couplings of various elements lay typically 10% from the measured ones, and within 25% four times in five, though small ones can be far off."}, "notes": ["The gradients are for atoms at rest. Vzz is the tensor's principal value of largest size. A coupling is the size of eQVzz/h, for the isotope's tabulated quadrupole moment Q (Stone, IAEA, INDC(NDS)-0833, 2021). A site's number counts its element's sites in the structure's order."], "caution": "Some of these results are doubtful; see the notes after them.", "structure": {"cell": {"a": 4.325, "c": 5.321}, "sites": [["Pd", "1a", 0, 0, 0], ["Pd", "1b", 0, 0, 0.5], ["Pd", "2d", "1/3", "2/3", 0.2035], ["Zn", "2d", "1/3", "2/3", 0.7009]], "relaxed_in": "r²SCAN", "starting_structure": "a calculated one from the Alexandria database"}, "values": {"sites": {"Pd1": {"Vzz_1e21_V_per_m2": null}, "Pd2": {"Vzz_1e21_V_per_m2": -3.45, "asymmetry": 0.0, "isotope": "105Pd", "quadrupole_coupling_size_MHz": 55.1, "highest_NQR_line_MHz": 16.5}, "Pd3": {"Vzz_1e21_V_per_m2": 2.92, "asymmetry": 0.0, "isotope": "105Pd", "quadrupole_coupling_size_MHz": 46.7, "highest_NQR_line_MHz": 14.0}, "Zn": {"Vzz_1e21_V_per_m2": 1.18, "asymmetry": 0.0, "Vzz_axis": "along c (towards a neighbouring Pd)", "isotope": "67Zn", "quadrupole_coupling_size_MHz": 3.49, "highest_NQR_line_MHz": 1.05}}}, "ground_state": {"method": "r²SCAN", "program": "our DFT code", "energy_above_hull_meV_per_atom": 30, "magnetic_order": "none"}, "notes_on_the_results": {"notes": ["In 10²¹ V/m², Vzz comes out as −0.7 (asymmetry 0.00) at Pd1. That isn't given as a value, since it changes much with the k-points.", "The gradient at Pd2 and Pd3 is what is left of large parts that cancel. In our repeats of gradients over 0.3 × 10²¹ V/m² that passed our other checks, our DFT code's and VASP's sizes differed by over a quarter at 3 of 36 sites of Pd and 12 of 55 of Pt.", "At Pd2 and Pd3, a coarser mesh of k-points may change the gradient by up to a quarter, or by 0.04 × 10²¹ V/m² where it is small.", "The remaining notes are on the crystal's structure and ground state.", "The crystal lies 30 meV per atom above another structure of this formula, one from the Materials Project in space group Pnma."]}, "run_times": {"this_property": ["Our DFT code, r²SCAN single point with electric field gradients (6 atoms, 5,808 k-points): 19 s on 16 vCPUs (Intel Xeon).", "Our DFT code, r²SCAN single point with electric field gradients (6 atoms, 2,304 k-points): 39 s on 4 vCPUs (Intel Xeon).", "Together these used 7.7 vCPU-minutes."]}}